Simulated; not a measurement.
{"series": "Mo(C6H6)(CO)* → Mo(CO)* + C6H6* (C6H6 is benzene, C6H6) on Mo(110)", "what_changes": "the layer that covers the face", "about": "These values are gathered from the members' own records, and the series may have further members that aren't given here. A pair of members is compared in the methods that have both. The methods disagree on it if two put it in opposite orders, each by more than any stated margin, and it's otherwise too close to tell if one is within that margin. Signs are counted likewise. A percentage is null where the mean size is within the margin. Agreement between methods doesn't show that they're right.", "quantities": [{"quantity": "the top above the reactants, in eV", "methods_and_checks": ["Plane-wave PAW DFT. rev-vdW-DF2 made the structures and vibrations, from starts that learned potentials proposed, and r²SCAN+rVV10, optB88-vdW and RPBE are single points on those structures. optB88-vdW is close kin to rev-vdW-DF2, so their agreement shows little. RPBE has no dispersion, so it binds large fragments too weakly, to the slab and to each other. A star marks what is adsorbed. Energies are electronic, with no zero-point energy unless they say so. PET-MAD ran with D3 dispersion. A covered cell keeps its whole layer, and no barrier to getting through that is counted. Against 15 barriers of small molecules on Ru, Rh, Ir and NiAl, derived from measurements (three are those of functionals that match molecular beams, one of them RPBE), the mean absolute error was 0.41 eV (46% of the mean size) in rev-vdW-DF2, 0.50 (55%) in r²SCAN+rVV10, 0.35 (39%) in optB88-vdW and 0.16 (18%) in RPBE. On average rev-vdW-DF2 put the 7 from the gas 0.56 eV (77%) too low, the 5 splittings on the surface 0.29 eV (31%) too low and the 3 recombinations 0.28 eV (22%) too high. In rev-vdW-DF2, 29 differences between them of over 0.2 eV (0.87 on average) were 58% off, and 86% had the right sign. So rev-vdW-DF2 missed our pass mark (0.2 eV and 25%, with differences under 50% off and 85% right in sign). RPBE met it. Trends between faces are barely tested. No measured case had a halogen, a precursor or a large ligand, or was on Mo or a silicide. That check is of clean faces. Among spectators only two values were checked, water's binding among O on Ru and CO's barrier to burning among O on Rh (with 0.44 of a layer, against the measured 0.5), and the mean absolute error was 0.18 eV (20% of the mean size) in rev-vdW-DF2, 0.33 (37%) in r²SCAN+rVV10, 0.18 (21%) in optB88-vdW and 0.27 (30%) in RPBE. These are too few for a pass."], "members": [{"member": "none", "rev-vdW-DF2": 0.75, "r²SCAN+rVV10": 0.86, "optB88-vdW": 0.68, "RPBE": 0.66}, {"member": "O*, 9 in the cell, or 8.0 a nm²", "note": "On the lowest proposed path DFT couldn't converge this step's saddle, so the barrier is only an estimate, which may be too high or too low. Its own record lists doubts. ", "r²SCAN+rVV10": 2.2, "optB88-vdW": 1.99, "RPBE": 2.39}]}]}